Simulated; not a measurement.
{"formula": "C26H30N12O8", "space_group": "P-1", "property": "effective masses", "method": {"name": "r²SCAN+rVV10 without spin–orbit coupling or phonons, as the bare bands' conductivity masses, averaged over each edge's carriers at 300 K", "program": "The DFT code and BoltzTraP2 26.3.1"}, "notes": ["A carrier's mass is the harmonic mean over directions.", "The distance to the next band is the least at one k-point, among the states within 0.1 eV of the edge.", "A density-of-states mass gives the effective density of states at 300 K, and can lie under the conductivity mass where a band isn't parabolic.", "Values are capped at 50 mₑ. A heavier mass is only rough, and the interpolation's noise can make it far too light.", "Coordinates of k are in the reciprocal axes of the conventional cell.", "The remaining notes are on the crystal's structure and ground state.", "In a crystal of molecules, the gap in r²SCAN+rVV10 was typically 35 to 45% narrower than by G₀W₀ in our tests."], "values": {"electron_mass_mₑ": 3.3, "electron_masses_by_direction_mₑ": {"at 3° from a": 1.5, "at 6° from c": 5.2, "normal to the ac plane": 25}, "electron_density_of_states_mass_mₑ": 3.6, "effective_density_of_conduction_states_at_300_K_per_cm3": 1.7e+20, "conduction_bottom_at": "zone-boundary point k = (0, 0, 0.5)", "distance_to_the_next_conduction_band_eV": 0.0, "hole_mass_mₑ": 16, "hole_masses_by_direction_mₑ": {"at 5° from a": 6.8, "at 10° from c": 29, "at 10° from the normal to the ac plane": "over 50"}, "hole_density_of_states_mass_mₑ": 8.7, "effective_density_of_valence_states_at_300_K_per_cm3": 6.4e+20, "valence_top_at": "zone-boundary point k = (0, 0.5, 0.5)", "distance_to_the_next_valence_band_eV": 0.0}, "structure": {"cell": {"a": 5.101, "b": 11.379, "c": 12.12, "alpha": 74.41, "beta": 87.32, "gamma": 86.57}, "sites": [["C", "2i", 0.0073, 0.496, 0.3411], ["C", "2i", 0.0203, 0.8335, 0.5373], ["C", "2i", 0.038, 0.1534, 0.0962], ["C", "2i", 0.0644, 0.8394, 0.3162], ["C", "2i", 0.1039, 0.4787, 0.4614], ["C", "2i", 0.1454, 0.1008, 0.6405], ["C", "2i", 0.1868, 0.774, 0.9683], ["C", "2i", 0.192, 0.4419, 0.2652], ["C", "2i", 0.2324, 0.7751, 0.4935], ["C", "2i", 0.3473, 0.028, 0.7201], ["C", "2i", 0.3588, 0.7072, 0.9128], ["C", "2i", 0.4099, 0.3606, 0.9234], ["C", "2i", 0.4187, 0.7074, 0.1309], ["H", "2i", 0.0055, 0.8297, 0.6279], ["H", "2i", 0.0249, 0.4064, 0.7019], ["H", "2i", 0.0785, 0.8437, 0.2257], ["H", "2i", 0.162, 0.3825, 0.4987], ["H", "2i", 0.1843, 0.5432, 0.6578], ["H", "2i", 0.1696, 0.0882, 0.9602], ["H", "2i", 0.2345, 0.4213, 0.1118], ["H", "2i", 0.282, 0.5292, 0.4568], ["H", "2i", 0.2468, 0.4167, 0.8798], ["H", "2i", 0.3402, 0.0932, 0.2731], ["H", "2i", 0.3362, 0.7076, 0.8244], ["H", "2i", 0.3526, 0.0392, 0.0857], ["H", "2i", 0.3857, 0.7253, 0.5494], ["H", "2i", 0.445, 0.7082, 0.2192], ["H", "2i", 0.5038, 0.9538, 0.5948], ["O", "2i", 0.0675, 0.1587, 0.1957], ["O", "2i", 0.1034, 0.4594, 0.1605], ["O", "2i", 0.3557, 0.0377, 0.8197], ["O", "2i", 0.4016, 0.3882, 0.2954], ["N", "2i", 0.169, 0.104, 0.5295], ["N", "2i", 0.1964, 0.088, 0.0425], ["N", "2i", 0.2168, 0.7744, 0.0769], ["N", "2i", 0.2544, 0.7771, 0.383], ["N", "2i", 0.4399, 0.3597, 0.0324], ["N", "2i", 0.4925, 0.0469, 0.3218]], "relaxed_in": "r²SCAN+rVV10", "starting_structure": "a measured one from the Crystallography Open Database"}, "ground_state": {"method": "r²SCAN+rVV10", "program": "dft", "energy_above_hull_meV_per_atom": 191, "magnetic_order": "none"}, "notes_on_the_results": {"notes": ["Holes, whose edge lies at the zone-boundary point k = (0, 0.5, 0.5): 6.79 mₑ at 5° from a, 29.4 at 10° from c and 110 at 10° from the normal to the ac plane, with a harmonic mean of 15.8. Their density-of-states mass, with all bands and valleys, is 8.66 mₑ. At the edge's own wavevector, the next band lies 0.09 eV lower. Among the states within 0.1 eV of the edge, that vertical distance falls to zero.", "The remaining notes are on the crystal's structure and ground state.", "Its volume ends 8% smaller than in the measured structure from which it began. The calculation leaves out thermal and zero-point expansion."], "on_the_method": {"known_error": "We have no test on crystals of molecules or on bands as narrow as its electrons' and holes', whose masses depend strongly on the functional, and whose real carriers often hop as small polarons."}}, "run_times": {"this_property": ["r²SCAN+rVV10 single point with band energies, 5 runs (76 atoms, 16 k-points): from 12 s (bands at 43 k-points) to 62 s (bands at 320 k-points) on 16 vCPUs (AMD EPYC), summing to 3.2 min.", "BoltzTraP2, band interpolation and Boltzmann transport (76 atoms, 8 bands, 410 irreducible k-points): 4 s on 4 vCPUs (AMD EPYC).", "Together these used 51 vCPU-minutes."]}}